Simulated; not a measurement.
{"formula": "NiCo3O8", "space_group": "R-3m", "property": "Bader charges", "method": {"name": "r²SCAN+U+rVV10 (U = 2.4 eV on Ni and 2.3 eV on Co), with Bader's analysis of the density", "program": "our DFT code", "known_error": "In our tests on over 100 crystals, our DFT code's and VASP's mean charges of an element differed by 0.01 e in the median, and by about 0.3 e at most, in perchlorates, where our DFT code's match a calculation with all the electrons."}, "notes": ["A Bader charge is not an oxidation state: in a salt it's usually smaller, and in an alloy it also counts how the atoms share the space.", "Our own script averages the atoms' charges, and gives any maximum of the density on a bond between two like atoms of a non-metal or metalloid to those atoms.", "The remaining notes are on the crystal's structure and ground state.", "In our tests on oxides, the gap in r²SCAN with a U missed measured ones by 0.5 eV on average, and was about as often too wide as too narrow.", "r²SCAN+U+rVV10 can choose the wrong magnetic order, or give one to a crystal that really has none."], "caution": "The crystal's structure or ground state is in some doubt; see the notes after the results.", "structure": {"cell": {"a": 5.595, "c": 13.104}, "sites": [["Ni", "3a", 0, 0, 0], ["Co", "9e", 0.5, 0, 0], ["O", "6c", 0, 0, 0.2627], ["O", "18h", 0.1657, 0.8343, 0.0712]], "relaxed_in": "r²SCAN+U+rVV10 (U = 2.4 eV on Ni and 2.3 eV on Co)", "starting_structure": "a calculated one from the Materials Project"}, "values": {"mean_charges_e": {"Ni": 1.55, "Co": 1.69, "O": -0.83}, "mean_basin_volumes_Å3": {"Ni": 6.7, "Co": 6.7, "O": 11.5}}, "ground_state": {"method": "r²SCAN+U+rVV10", "program": "our DFT code", "energy_above_hull_meV_per_atom": 189, "magnetic_order": "antiferromagnetic"}, "notes_on_the_results": {"notes": ["The remaining notes are on the crystal's structure and ground state.", "In its magnetic order, a distortion strains the crystal by up to 0.4%, which is averaged out in the structure that is given."]}, "run_times": {"this_property": ["Our DFT code, r²SCAN+U+rVV10 single point with Bader charges (24 atoms, 200 k-points, spin-polarised): 90 s on 16 vCPUs (AMD EPYC)."]}}